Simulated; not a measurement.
{"formula": "TbFe2Si2", "space_group": "I4/mmm", "property": "Bader charges", "method": {"name": "r²SCAN, with Bader's analysis of the density", "program": "our DFT code", "known_error": "In our tests on ten compounds of lanthanides with 4f in the core, our DFT code's charge on the lanthanide was 0.03 to 0.08 e higher than VASP's, and no other element's differed by more."}, "notes": ["A Bader charge is not an oxidation state: in a salt it's usually smaller, and in an alloy it also counts how the atoms share the space.", "Our own script averages the atoms' charges, and gives any maximum of the density on a bond between two like atoms of a non-metal or metalloid to those atoms.", "Electrons between the atoms, as in an electride, count as an atom's unless the density has a maximum there.", "The remaining notes are on the crystal's structure and ground state.", "Tb is calculated as trivalent, with its 4f electrons held in the core, so their moment and levels are left out. Its PAW file is pslibrary's, regenerated with an added f projector that was set by agreement with VASP.", "r²SCAN can give a metal moments that are too large, or that the real one lacks, and can choose the wrong order."], "structure": {"cell": {"a": 3.87, "c": 10.448}, "sites": [["Tb", "2a", 0, 0, 0], ["Fe", "4d", 0, 0.5, 0.25], ["Si", "4e", 0, 0, 0.3855]], "relaxed_in": "r²SCAN", "starting_structure": "a calculated one from the Materials Project"}, "values": {"mean_charges_e": {"Tb": 1.55, "Fe": 0.05, "Si": -0.83}, "mean_basin_volumes_Å3": {"Tb": 15.9, "Fe": 13.3, "Si": 17.9}}, "ground_state": {"method": "r²SCAN", "program": "our DFT code", "energy_above_hull_meV_per_atom": 0, "magnetic_order_without_4f_moments": "ferromagnetic"}, "run_times": {"this_property": ["Our DFT code, r²SCAN single point with Bader charges (5 atoms, 1,125 k-points, spin-polarised): 35 s on 4 vCPUs (AMD EPYC)."]}}